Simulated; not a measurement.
{"formula": "BaSr2Sn3O9", "space_group": "C2", "property": "refractive index and optical absorption", "method": {"name": "r²SCAN by independent particles, moved to HSE06's gap, without excitons, local fields, phonons or spin–orbit coupling", "program": "dft", "known_error": "In our tests on 54 crystals with direct gaps over 1.2 eV, it missed the refractive index measured below the gap by 3% on average, while Abbe numbers were about a quarter too high, and absorption near the edge was often only half the measured."}, "notes": ["The onsets share the error of HSE06's gap. In our tests on 31 oxides and halides of Zn, Cd, Ga, In, Ge, Sn or Sb, HSE06's gap was nearly always narrower than the measured one, by 0.55 eV on average.", "The remaining notes are on the crystal's structure and ground state.", "The gap of an oxide of Zn, Cd, In or tetravalent Sn in r²SCAN is often half the real one."], "values": {"refractive_index_at_long_wavelengths": 1.95, "electronic_permittivity": 3.8, "refractive_index_at_589_nm": 1.99, "refractive_index_at_589_nm_by_polarisation": {"at 13° from c": 1.99, "at 13° from a": 1.99, "along b": 2.0}, "birefringence_at_long_wavelengths": 0.015, "birefringence_at_589_nm": 0.015, "abbe_number": 29, "onset_of_direct_absorption_at_1_per_μm_eV": 3.66, "onset_above_band_gap_eV": 0.49, "onset_of_direct_absorption_at_10_per_μm_eV": 4.57, "direct_absorption_at_589_nm_per_μm": 0, "efficiency_of_an_ideal_solar_cell_0.5_μm_thick_by_direct_absorption_percent": 0.7}, "structure": {"cell": {"a": 9.973, "b": 5.794, "c": 14.083, "beta": 90.25}, "sites": [["Ba", "4c", 0.1668, 0, 0.3327], ["Sr", "2a", 0, 0.4984, 0], ["Sr", "2b", 0, 0.5067, 0.5], ["Sr", "4c", 0.1668, 0.0087, 0.8353], ["Sn", "4c", 0.0004, 0.5018, 0.7523], ["Sn", "4c", 0.1664, 0.0024, 0.082], ["Sn", "4c", 0.1665, 0.001, 0.584], ["O", "2a", 0, 0.9348, 0], ["O", "2b", 0, 0.0611, 0.5], ["O", "4c", 0.0564, 0.2439, 0.1556], ["O", "4c", 0.0667, 0.7457, 0.6569], ["O", "4c", 0.0993, 0.2464, 0.6781], ["O", "4c", 0.1078, 0.7383, 0.1705], ["O", "4c", 0.1666, 0.4597, 0.3319], ["O", "4c", 0.1661, 0.5688, 0.8359], ["O", "4c", 0.2214, 0.2623, 0.9906], ["O", "4c", 0.229, 0.7417, 0.4938]], "relaxed_in": "r²SCAN", "starting_structure": "a calculated one from the Materials Project"}, "ground_state": {"method": "r²SCAN", "program": "dft", "energy_above_hull_meV_per_atom": 11, "magnetic_order": "none"}, "notes_on_the_results": {"notes": ["Every transition is moved up by 0.92 eV, which makes the least direct gap 3.23 eV, as in HSE06. The band gap in HSE06 is 3.17 eV, and without phonons nothing is absorbed between the two.", "The transition across r²SCAN's least direct gap, at Γ, is forbidden or nearly so: its Kane energy 2|p|²/m is under 0.01 eV. The first transition at that point whose mean Kane energy is 1 eV or more lies 0.41 eV higher.", "Direct absorption that is under 1 per μm, but can still matter in a thick piece, begins at the least direct gap of 3.23 eV.", "The polarisations' onsets lie close together: their spread, from where one reaches 1 per μm to where all do, is 0.03 eV.", "Up to 10 eV, the mean ε₂, smoothed by 0.1 eV, has a peak of 5.1 at 9.3 eV.", "Sunlight (AM1.5G) offers 1.1 mA/cm² above the band gap of 3.17 eV, of which a film 500 nm thick on a mirror, with no reflection at its front, absorbs 0.3 by direct transitions. With only the radiative loss of a perfect absorber with that gap, a film's efficiency would be 0.7%."]}, "run_times": {"this_property": ["HSE06 single point with band energies (30 atoms, 30 k-points, bands at 5 k-points): 58 s on 16 vCPUs (AMD EPYC).", "r²SCAN single point with independent-particle optics (30 atoms, 42 k-points, 244 bands, k·p interpolation between the k-points): 2.9 min on 4 vCPUs (Intel Xeon).", "r²SCAN single point with independent-particle optics (30 atoms, 42 k-points, 1 k-point for the optics, 73 empty bands): 28 s on 16 vCPUs (AMD EPYC).", "Together these used 34 vCPU-minutes."]}}